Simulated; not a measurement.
{"formula": "Ti2Br3Cl3", "space_group": "Pm", "property": "effective masses", "method": {"name": "r²SCAN+U+rVV10 without spin–orbit coupling or phonons, as the bare bands' conductivity masses, averaged over each edge's carriers at 300 K", "program": "The DFT code and BoltzTraP2 26.3.1"}, "notes": ["A carrier's mass is the harmonic mean over directions.", "The distance to the next band is the least at one k-point, among the states within 0.1 eV of the edge.", "The moments are held in their order, which a real crystal may have lost at 300 K. Another order, even of nearly the same energy, can halve or double a heavy mass.", "Values are capped at 50 mₑ. A heavier mass is only rough, and the interpolation's noise can make it far too light.", "These masses can depend strongly on the U, and with the same U two codes differed by a quarter in one of our tests. Real carriers in such a crystal may hop as small polarons, which are left out.", "The remaining notes are on the crystal's structure and ground state.", "In our tests on five chlorides and bromides, the gap in r²SCAN with a U was up to 1.5 eV too narrow.", "r²SCAN+U+rVV10 can choose the wrong magnetic order, or give one to a crystal that really has none.", "A U can give moments to a compound with one d electron that really has none, as it does the metal SrVO₃, and VO₂, whose ions really pair."], "caution": "Some of these results are doubtful; see the notes after them.", "values": {"electron_mass_mₑ": 10, "electron_masses_by_direction_mₑ": {"along b": 4.5, "at 2° from a": 18, "at 2° from the normal to the ab plane": 40}, "electron_density_of_states_mass_mₑ": 16, "effective_density_of_conduction_states_at_300_K_per_cm3": 1.6e+21, "distance_to_the_next_conduction_band_of_its_spin_eV": 0.0, "hole_mass_mₑ": 3.0, "hole_masses_by_direction_mₑ": {"along b": 1.0, "at 5° from a": 35, "at 5° from the normal to the ab plane": "over 50"}, "hole_density_of_states_mass_mₑ": 7.5, "effective_density_of_valence_states_at_300_K_per_cm3": 5.2e+20, "distance_to_the_next_valence_band_of_its_spin_eV": 0.0}, "structure": {"cell": {"a": 6.317, "b": 6.028, "c": 6.444, "beta": 118.72}, "sites": [["Ti", "2c", 0, 0.2516, 0], ["Br", "1a", 0.0134, 0, 0.6836], ["Br", "1a", 0.3256, 0, 0.3173], ["Br", "1b", 0.6725, 0.5, 0.6811], ["Cl", "1a", 0.7027, 0, 0.0064], ["Cl", "1b", 0.3009, 0.5, -0.0026], ["Cl", "1b", 0.9877, 0.5, 0.2925]], "relaxed_in": "r²SCAN+U+rVV10 (U = 1.4 eV on Ti)", "starting_structure": "a calculated one from the Open Quantum Materials Database"}, "ground_state": {"method": "r²SCAN+U+rVV10", "program": "dft", "energy_above_hull_meV_per_atom": 28, "magnetic_order": "antiferromagnetic"}, "notes_on_the_results": {"notes": ["Two bands of one spin meet at the conduction bottom, to within 5 meV.", "Holes: 1.03 mₑ along b, 35.4 at 5° from a and 140 at 5° from the normal to the ab plane, with a harmonic mean of 2.97. Their density-of-states mass, with all bands and valleys, is 7.50 mₑ. At the edge's own wavevector, the next band of its spin lies 0.01 eV lower. Among the states within 0.1 eV of the edge, that vertical distance falls to zero.", "The magnetic cell is twice as large as the crystal's primitive cell. That folds the bands, so the next band can be the same one, brought from another wavevector."], "on_the_method": {"known_error": "We have no test on magnets or on bands as narrow as its electrons', whose masses depend strongly on the functional and the U, and whose real carriers often hop as small polarons."}}, "run_times": {"this_property": ["r²SCAN+U+rVV10 single point with band energies, 5 runs (16 atoms, 120 k-points, spin-polarised): from 48 s (bands at 46 k-points) to 2.7 min (bands at 320 k-points) on 16 vCPUs (Intel Xeon), summing to 8.3 min.", "BoltzTraP2, band interpolation and Boltzmann transport (16 atoms, 12 bands, 404 irreducible k-points): 6 s on 4 vCPUs (AMD EPYC).", "Together these used 2.2 vCPU-hours."]}}